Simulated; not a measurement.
{"series": "As on P's site in different crystals, at a charge of 0, as a scatterer of heat", "what_changes": "the host, in order of its own conductivity", "about": "These values are gathered from the members' own records, and the series may have further members that aren't given here. A pair of members is compared in the methods that have both. The methods disagree on it if two put it in opposite orders, each by more than any stated margin, and it's otherwise too close to tell if one is within that margin. Signs are counted likewise. A percentage is null where the mean size is within the margin. Agreement between methods doesn't show that they're right.", "quantities": [{"quantity": "the thermal resistivity that 1e20 defects per cm³ add at 300 K, in m K/kW", "methods_and_checks": ["Each value is from VASP's force constants in that method, our T-matrix for one defect, and phono3py's Boltzmann equation, with our own sum over the three lowest branches. HSE06 and PBEsol take part of their force constants from r²SCAN, so the three aren't independent. Scattering by free carriers is left out, and for dopants that give them the measured added resistivity is typically four times r²SCAN's. For other impurities r²SCAN's is typically off by a factor of 1.6, either way. Both missed our pass mark of 1.5. Defects nearly always lower the conductivity, so the tally of signs says little here."], "members": [{"member": "InP", "r²SCAN": 7.79, "HSE06": 6.63, "PBEsol": 8.86}, {"member": "GaP", "r²SCAN": 5.42, "HSE06": 5.13, "PBEsol": 6.0}, {"member": "AlP", "r²SCAN": 6.27, "HSE06": 6.21, "PBEsol": 6.74}, {"member": "BP", "r²SCAN": 3.07, "HSE06": 2.92, "PBEsol": 3.09}], "agreement": {"all methods": {"on_each_member's_sign": {"agree": 4, "disagree": 0}, "on_each_pair's_order": {"agree": 6, "disagree": 0}}, "HSE06 against r²SCAN": {"on_each_member's_sign": {"agree": 4, "disagree": 0}, "on_each_pair's_order": {"agree": 6, "disagree": 0}, "mean_difference": -0.415, "mean_absolute_difference_as_percent_of_the_mean_size": 7.4, "mean_absolute_difference_in_changes_between_members_as_percent_of_their_mean_size": 22.9}, "PBEsol against r²SCAN": {"on_each_member's_sign": {"agree": 4, "disagree": 0}, "on_each_pair's_order": {"agree": 6, "disagree": 0}, "mean_difference": 0.535, "mean_absolute_difference_as_percent_of_the_mean_size": 9.5, "mean_absolute_difference_in_changes_between_members_as_percent_of_their_mean_size": 21.7}}}, {"quantity": "the fall in the conductivity, as a mean over directions, at 300 K with 1e20 defects per cm³, in per cent", "methods_and_checks": ["Each value is from VASP's force constants in that method, our T-matrix for one defect, and phono3py's Boltzmann equation, with our own sum over the three lowest branches. HSE06 and PBEsol take part of their force constants from r²SCAN, so the three aren't independent. Scattering by free carriers is left out, and for dopants that give them the measured added resistivity is typically four times r²SCAN's. For other impurities r²SCAN's is typically off by a factor of 1.6, either way. Both missed our pass mark of 1.5. Defects nearly always lower the conductivity, so the tally of signs says little here."], "members": [{"member": "InP", "r²SCAN": 33.1, "HSE06": 31.7, "PBEsol": 31.7}, {"member": "GaP", "r²SCAN": 35.8, "HSE06": 36.7, "PBEsol": 37.1}, {"member": "AlP", "r²SCAN": 40.3, "HSE06": 39.9, "PBEsol": 36.2}, {"member": "BP", "r²SCAN": 58.1, "HSE06": 59.9, "PBEsol": 59.5}], "agreement": {"margin": 1.0, "all methods": {"on_each_member's_sign": {"agree": 4, "disagree": 0}, "on_each_pair's_order": {"agree": 5, "disagree": 0, "too_close_to_tell": 1}}, "HSE06 against r²SCAN": {"on_each_member's_sign": {"agree": 4, "disagree": 0}, "on_each_pair's_order": {"agree": 6, "disagree": 0}, "mean_difference": 0.225, "mean_absolute_difference_as_percent_of_the_mean_size": 2.7, "mean_absolute_difference_in_changes_between_members_as_percent_of_their_mean_size": 13.7}, "PBEsol against r²SCAN": {"on_each_member's_sign": {"agree": 4, "disagree": 0}, "on_each_pair's_order": {"agree": 5, "disagree": 0, "too_close_to_tell": 1}, "mean_difference": -0.7, "mean_absolute_difference_as_percent_of_the_mean_size": 4.9, "mean_absolute_difference_in_changes_between_members_as_percent_of_their_mean_size": 24.2}}}, {"quantity": "the guest's mean stiffness against being moved alone, as a change in per cent from that of the atom that it replaces", "methods_and_checks": ["Each value is from VASP's force constants in that method, our T-matrix for one defect, and phono3py's Boltzmann equation, with our own sum over the three lowest branches. HSE06 and PBEsol take part of their force constants from r²SCAN, so the three aren't independent. Scattering by free carriers is left out, and for dopants that give them the measured added resistivity is typically four times r²SCAN's. For other impurities r²SCAN's is typically off by a factor of 1.6, either way. Both missed our pass mark of 1.5."], "members": [{"member": "InP", "r²SCAN": -2.0, "HSE06": -2.0, "PBEsol": -3.0}, {"member": "GaP", "r²SCAN": -2.0, "HSE06": -2.0, "PBEsol": -3.0}, {"member": "AlP", "r²SCAN": -3.0, "HSE06": -3.0, "PBEsol": -3.0}, {"member": "BP", "r²SCAN": -3.0, "HSE06": -3.0, "PBEsol": -3.0}], "agreement": {"margin": 2.0, "all methods": {"on_each_member's_sign": {"agree": 2, "disagree": 0, "too_close_to_tell": 2}, "on_each_pair's_order": {"agree": 0, "disagree": 0, "too_close_to_tell": 6}}, "HSE06 against r²SCAN": {"on_each_member's_sign": {"agree": 2, "disagree": 0, "too_close_to_tell": 2}, "on_each_pair's_order": {"agree": 0, "disagree": 0, "too_close_to_tell": 6}, "mean_difference": 0.0, "mean_absolute_difference_as_percent_of_the_mean_size": 0.0, "mean_absolute_difference_in_changes_between_members_as_percent_of_their_mean_size": null}, "PBEsol against r²SCAN": {"on_each_member's_sign": {"agree": 2, "disagree": 0, "too_close_to_tell": 2}, "on_each_pair's_order": {"agree": 0, "disagree": 0, "too_close_to_tell": 6}, "mean_difference": -0.5, "mean_absolute_difference_as_percent_of_the_mean_size": 20.0, "mean_absolute_difference_in_changes_between_members_as_percent_of_their_mean_size": null}}}]}